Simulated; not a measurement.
{"formula": "Zr4AuGe", "space_group": "P4/mcc", "property": "plasma frequency and Fermi velocity", "method": {"name": "r²SCAN", "program": "The DFT code and BoltzTraP2 26.3.1", "known_error": "In our tests on 28 metals, its plasma frequencies missed the measured ones by 13% in the median and were mostly too high, most of all in the magnets Fe and FeSn, at 1.7 and 2.6 times the measured."}, "notes": ["BoltzTraP2 interpolated the bands from 1375 irreducible k-points. The sums over the Fermi surface are at 300 K, without spin–orbit coupling. The plasma frequency is Drude's, unscreened. All electrons are taken to have one mean free path λ, which isn't calculated. Correlations that make electrons heavier are left out."], "values": {"plasma_frequency_eV": 2.93, "rms_fermi_velocity_1e5_m_per_s": 2.72, "resistivity_times_mean_free_path_1e-16_ohm_m2": 17.2, "lowest_plasma_frequency_eV": 2.44, "highest_plasma_frequency_eV": 3.72, "resistivity_times_mean_free_path_along_best_axis_1e-16_ohm_m2": 11.3, "resistivity_times_mean_free_path_along_worst_axis_1e-16_ohm_m2": 23.2}, "structure": {"cell": {"a": 6.707, "c": 5.513}, "sites": [["Zr", "8m", 0.1587, 0.3485, 0], ["Au", "2a", 0, 0, 0.25], ["Ge", "2c", 0.5, 0.5, 0.25]], "relaxed_in": "r²SCAN", "starting_structure": "a calculated one from the Alexandria database"}, "ground_state": {"method": "r²SCAN", "program": "dft", "energy_above_hull_meV_per_atom": 48, "magnetic_order": "none"}, "notes_on_the_results": {"notes": ["The plasma frequency is 2.44 eV in the ab plane and 3.72 along c, with a root mean square of 2.93. On their own k-mesh, these sums have 0.92 states per eV and atom at the Fermi level.", "The resistivity times λ is 23.2 × 10⁻¹⁶ Ω m² in the ab plane and 11.3 along c, with a harmonic mean of 17.2."]}, "run_times": {"this_property": ["r²SCAN single point with band energies (12 atoms, 180 k-points, bands at 42 k-points): 30 s on 4 vCPUs (Intel Xeon).", "r²SCAN single point with band energies, 8 runs (12 atoms, 180 k-points): from 9 s (bands at 216 k-points) to 52 s (bands at 1,375 k-points) on 16 vCPUs, summing to 3.3 min.", "BoltzTraP2, band interpolation and Boltzmann transport, 5 runs (12 atoms, 8 bands): from 3 s (42 irreducible k-points) to 14 s (1,375 irreducible k-points) on 4 vCPUs (Intel Xeon), summing to 27 s.", "Together these used 56 vCPU-minutes."]}}